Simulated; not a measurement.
{"property": "hyperfine couplings of a paramagnetic defect, as ESR and ENDOR would see them", "host": "4H-SiC", "formula": "SiC", "defect": "Sc on a site of Si next to an interstitial F", "symbol": "Sc_Si–F_i", "charge": 1, "spin_S": "1/2", "lies_on": "the quasi-cubic site of Si", "method": "Every coupling is calculated by DFT, and not measured, in the plane-wave PAW program VASP 6.6.1 (a patched build), with the tensors as in Szász, Hornos, Marsman and Gali (Phys. Rev. B 88, 075202). Each is under its method's name: the screened hybrid HSE06; DD-PBE0, an unscreened hybrid with a share of 1/ε∞ = 0.151 of exact exchange (with ε∞ from r²SCAN in our DFT code); the meta-GGA r²SCAN; or the GGA PBEsol. With less exact exchange a trapped carrier tends to spread further. The cell has 160 sites, on r²SCAN's lattice from our DFT code, with the Γ point alone, a cutoff of 400 eV and the PAW files C, F, Sc_sv and Si_GW. The starting structure and the spin came from an earlier search over sites, shapes and spins, in r²SCAN and HSE06 in our DFT code. HSE06 relaxed it at that spin, aiming at forces under 0.05 eV/Å. Each method was then made self-consistent at that one structure and spin, from HSE06's orbitals. To show the one k-point's error, which is probably smaller in the hybrids, PBEsol was also run on a 2×2×2 Monkhorst–Pack mesh. The contact term includes VASP's perturbative term for the core's polarisation at C, F and Sc, which VASP finds with a GGA's potential in every method. It leaves out the frozen core's polarisation at Si. The calculation is scalar-relativistic, with no spin–orbit coupling, and so has no g shift and no orbital term. It has no vibrations either. Nuclear spins, moments and abundances are from EasySpin's table, after Stone (IAEA INDC(NDS)-0658 and 0650).", "lab_check": "For nuclei other than transition-metal guests' own, the method passed its check against 73 measured couplings of 45 centres: HSE06's median error in a coupling's size was 7%, with 65 within 30%. DD-PBE0's was 7%, r²SCAN's 10% and PBEsol's 19%. HSE06's median error in 16 measured quadrupole couplings' sizes was 8%, and 58 of 71 centres had the point group of their source's model. Signs weren't checked, and many of the measured values were read from abstracts or from others' tables. Another 8 measured centres have no finished calculation.", "known_error": "In tests in HSE06 on a few centres, the largest coupling of the atom with the most spin changed by up to 7% in a cell twice as large (5 centres, in SiC, AlN, Si₃N₄ and HfO₂), by up to 3% with a higher cutoff and finer grids (9 centres), and by under 1% when relaxed further (10). In the first two of those tests, weaker couplings changed by up to 11% and 6%. All of those were at the Γ point. For five more centres in smaller cells of InGaZnO₄, In₂O₃ and ZnO, three of them at a mean-value point, the higher cutoff and finer grids changed none by over 4%. In narrower gaps the spin reaches further, and the errors are larger: for Se⁺ in Si, in PBEsol, 512 sites on a mesh changed the nearest Si's coupling by about 20%, and a weaker one by over a factor of two. Each PAW file was tested on a few small radicals or free ions, against all-electron X2C in PySCF in the same functional, with the coupling's operator by our own code. Each isotope below has VASP's error in a for the worst test with s-like spin, and for the worst with pure p or d spin, whose a comes from polarisation alone, where there was such a test. Those errors are percentages of the all-electron HSE06 value, and a positive one lies on the side away from zero. With p or d spin, much of r²SCAN's and PBEsol's difference from HSE06 in a is this error in the core's treatment, so b and the atoms' spins compare the functionals more fairly. The field gradients weren't tested in that way. Quadrupole couplings of B, Zn, Ga, Ge and In may be somewhat off. Searching 61 defects again, with three times the random moves, found a lower state at 7 of their 183 stable charges (4%).", "definitions": "Couplings are for H = S·A·I, with the state's whole spin S, and include the sign of the isotope's magnetic moment. The isotropic part a is the contact term. The axial part b is half of the dipolar principal value of largest size, so an axial tensor has a + 2b along its axis and a − b across it. At g = 2, 28.0 MHz splits a line by 1 mT. Vzz is the electric field gradient's principal value of largest size, and η is |Vxx − Vyy|/|Vzz|. In the methods other than HSE06, b and Vzz are from the principal values whose axes lie nearest to HSE06's. An atom's spin is the net spin, in electrons, of all the space that is nearer to it than to any other atom, so a vacancy's is shared among its neighbours. The parts by angular momentum are those within its PAW sphere, which misses much of a diffuse orbital and can take in some of a neighbour's. Places are in Å from the defect's middle. They and the axes are in the Cartesian frame of the primitive cell below. A small v is a vacancy.", "structure_in_HSE06": {"in_words": "One F lies between the sites, with 1 C at 1.45 Å and 1 Sc at 1.88 Å. One Sc lies 0.90 Å from a 4-fold site of Si, with 1 F at 1.88 Å, 4 C at 2.06 to 2.20 Å and 3 Si at 2.60 Å. Those two atoms are 1.88 Å apart.", "atoms_as_element_x_y_z_spin": ["F 0.01 -0.21 0.92 0.02", "Sc -0.01 0.21 -0.92 0.09", "C 0.00 0.21 2.30 0.00", "C -1.76 1.28 -0.77 0.03", "C 1.76 1.28 -0.77 0.03", "C 0.00 -1.96 -0.84 0.59", "C -0.01 0.24 -3.12 0.01", "Si 1.62 -0.67 2.65 0.00", "Si -1.62 -0.68 2.64 0.00", "Si -1.69 1.22 -2.62 0.00", "Si 1.68 1.22 -2.61 0.00", "Si -0.01 -1.68 -2.70 0.01"]}, "spin_on_all_atoms_by_element": {"HSE06": {"C": 0.86, "F": 0.02, "Sc": 0.09, "Si": 0.03}, "DD-PBE0": {"C": 0.85, "F": 0.02, "Sc": 0.09, "Si": 0.04}, "r²SCAN": {"C": 0.86, "F": 0.02, "Sc": 0.09, "Si": 0.03}, "PBEsol": {"C": 0.82, "F": 0.02, "Sc": 0.1, "Si": 0.07}, "PBEsol on the mesh": {"C": 0.82, "F": 0.02, "Sc": 0.09, "Si": 0.07}}, "isotopes": {"¹⁹F": {"I": "1/2", "γ/2π_MHz/T": 40.078, "natural_abundance_percent": 100.0, "tests_on_radicals": {"with s-like spin": {"all_electron_a_in_HSE06_MHz": 999, "VASP's_error_percent": {"HSE06": -1, "r²SCAN": 7, "PBEsol": 0}}, "with pure p spin": {"all_electron_a_in_HSE06_MHz": 153, "VASP's_error_percent": {"HSE06": 32, "r²SCAN": 205, "PBEsol": 59}}, "VASP's_error_in_b_in_HSE06_percent": 1}}, "⁴⁵Sc": {"I": "7/2", "γ/2π_MHz/T": 10.359, "Q_barn": -0.22, "natural_abundance_percent": 100.0, "tests_on_radicals": {"with pure d spin": {"all_electron_a_in_HSE06_MHz": -230, "VASP's_error_percent": {"HSE06": 3, "r²SCAN": -24, "PBEsol": 4}}, "with s-like spin": {"all_electron_a_in_HSE06_MHz": 1569, "VASP's_error_percent": {"HSE06": -4, "r²SCAN": 1, "PBEsol": -4}}, "VASP's_error_in_b_in_HSE06_percent": 13}}, "¹³C": {"I": "1/2", "γ/2π_MHz/T": 10.708, "natural_abundance_percent": 1.07, "tests_on_radicals": {"with s-like spin": {"all_electron_a_in_HSE06_MHz": 288, "VASP's_error_percent": {"HSE06": 1, "r²SCAN": 9, "PBEsol": 5}}, "with pure p spin": {"all_electron_a_in_HSE06_MHz": 83.2, "VASP's_error_percent": {"HSE06": 5, "r²SCAN": 40, "PBEsol": 19}}, "VASP's_error_in_b_in_HSE06_percent": 3}}, "²⁹Si": {"I": "1/2", "γ/2π_MHz/T": -8.465, "natural_abundance_percent": 4.6832, "tests_on_radicals": {"with s-like spin": {"all_electron_a_in_HSE06_MHz": -416, "VASP's_error_percent": {"HSE06": 1, "r²SCAN": -5, "PBEsol": 2}}, "with pure p spin": {"all_electron_a_in_HSE06_MHz": -145, "VASP's_error_percent": {"HSE06": 3, "r²SCAN": -15, "PBEsol": 8}}, "VASP's_error_in_b_in_HSE06_percent": -1}}}, "about_the_shells": "No symmetry was imposed on the runs. The approximate point group has those of the crystal's operations that keep the nearby atoms within 0.07 Å (0.2 Å in a flexible network, if its bonds match), and the main spins and their couplings within 15%, in HSE06 or on a mesh if one was run. Spins and tensors are averaged over it, since the supercell and its k-point often have less symmetry than the defect. Where they split like nuclei by more than that, the group found is too low. A shell is the nuclei of one element that lie about as far from the defect's middle and whose principal values match within about 5% of the largest, by symmetry or by chance. Its values are their mean, and its place, neighbours and axis are those of one of them. Only the defect's own atoms, those with the most spin and the most strongly coupled are given, and none that lies nearly as close to the defect's image in the next cell. The values are for one frozen structure, whose spin can be gathered on fewer atoms than ESR finds. A real centre that hops or tunnels between like distortions shows their average, and one on another of the host's sites may differ.", "approximate_point_group": "Cs", "shells": [{"nucleus": "¹⁹F", "count": 1, "role": "the defect's own", "place_Å": "0.01 -0.21 0.92", "from_the_nearest_atom_with_the_most_spin_Å": 2.48, "neighbours": "1 C at 1.45 Å and 1 Sc at 1.88 Å", "spin_on_each_atom": {"HSE06": 0.018, "DD-PBE0": 0.018, "r²SCAN": 0.018, "PBEsol": 0.018, "PBEsol on the mesh": 0.018}, "spin_in_its_sphere_in_HSE06": {"s": 0.001, "p": 0.009}, "isotropic_a_MHz": {"HSE06": 94.9, "DD-PBE0": 86.7, "r²SCAN": 100, "PBEsol": 69.8, "PBEsol on the mesh": 72.6}, "core's_part_of_a_in_HSE06_MHz": -13.8, "axial_b_MHz": {"HSE06": 23.8, "DD-PBE0": 23.6, "r²SCAN": 24.2, "PBEsol": 22.6, "PBEsol on the mesh": 22.9}, "principal_values_in_HSE06_MHz": [142, 73.5, 68.7], "axis_of_b_in_HSE06": "0.00 0.97 0.22"}, {"nucleus": "⁴⁵Sc", "count": 1, "role": "the defect's own", "place_Å": "-0.01 0.21 -0.92", "from_the_nearest_atom_with_the_most_spin_Å": 2.17, "neighbours": "1 F at 1.88 Å, 4 C at 2.06 to 2.20 Å and 3 Si at 2.60 Å", "spin_on_each_atom": {"HSE06": 0.089, "DD-PBE0": 0.091, "r²SCAN": 0.092, "PBEsol": 0.098, "PBEsol on the mesh": 0.093}, "spin_in_its_sphere_in_HSE06": {"s": 0.003, "p": 0.028, "d": 0.092}, "isotropic_a_MHz": {"PBEsol": -8.28}, "core's_part_of_a_in_HSE06_MHz": -14.0, "axial_b_MHz": {"HSE06": 28.1, "DD-PBE0": 27.4, "r²SCAN": 27.8, "PBEsol": 24.9, "PBEsol on the mesh": 23.9}, "principal_values_in_HSE06_MHz": [85.0, 5.32, -3.63], "axis_of_b_in_HSE06": "0.00 1.00 -0.05", "quadrupole_coupling_eQVzz/h_MHz": {"HSE06": -22.9, "DD-PBE0": -22.5, "r²SCAN": -23.3, "PBEsol": -21.0, "PBEsol on the mesh": -20.4}, "η_in_HSE06": 0.65}, {"nucleus": "¹³C", "count": 1, "role": "the one with the most spin in HSE06", "place_Å": "0.00 -1.96 -0.84", "neighbours": "3 Si at 1.86 to 1.88 Å and 1 Sc at 2.17 Å", "spin_on_each_atom": {"HSE06": 0.586, "DD-PBE0": 0.539, "r²SCAN": 0.557, "PBEsol": 0.429, "PBEsol on the mesh": 0.431}, "spin_in_its_sphere_in_HSE06": {"s": 0.02, "p": 0.317}, "isotropic_a_MHz": {"HSE06": 65.0, "DD-PBE0": 55.6, "r²SCAN": 103, "PBEsol": 41.6, "PBEsol on the mesh": 41.7}, "core's_part_of_a_in_HSE06_MHz": -64.7, "axial_b_MHz": {"HSE06": 55.9, "DD-PBE0": 52.0, "r²SCAN": 55.2, "PBEsol": 40.9, "PBEsol on the mesh": 40.9}, "principal_values_in_HSE06_MHz": [177, 9.18, 8.92], "axis_of_b_in_HSE06": "0.00 0.95 0.31"}, {"nucleus": "²⁹Si", "count": 2, "place_Å": "-1.59 -2.48 -0.02", "from_the_nearest_atom_with_the_most_spin_Å": 1.87, "neighbours": "4 C at 1.87 to 1.89 Å", "spin_on_each_atom": {"HSE06": -0.001, "DD-PBE0": 0.0, "r²SCAN": -0.003, "PBEsol": 0.004, "PBEsol on the mesh": 0.004}, "spin_in_its_sphere_in_HSE06": {"s": -0.003, "p": -0.007, "d": 0.007}, "isotropic_a_MHz": {"HSE06": 26.6, "DD-PBE0": 23.1, "r²SCAN": 23.7, "PBEsol": 16.0, "PBEsol on the mesh": 16.1}, "axial_b_MHz": {"HSE06": -0.44, "DD-PBE0": -0.47, "r²SCAN": -0.54, "PBEsol": -0.76, "PBEsol on the mesh": -0.74}, "principal_values_in_HSE06_MHz": [27.5, 26.7, 25.7]}, {"nucleus": "¹³C", "count": 2, "place_Å": "1.55 -4.22 -0.65", "from_the_nearest_atom_with_the_most_spin_Å": 2.75, "neighbours": "4 Si at 1.87 to 1.90 Å", "spin_on_each_atom": {"HSE06": 0.056, "DD-PBE0": 0.057, "r²SCAN": 0.056, "PBEsol": 0.06, "PBEsol on the mesh": 0.058}, "spin_in_its_sphere_in_HSE06": {"s": 0.003, "p": 0.033}, "isotropic_a_MHz": {"HSE06": 13.6, "DD-PBE0": 11.3, "r²SCAN": 16.1, "PBEsol": 7.92, "PBEsol on the mesh": 9.52}, "core's_part_of_a_in_HSE06_MHz": -6.73, "axial_b_MHz": {"HSE06": 6.4, "DD-PBE0": 6.58, "r²SCAN": 6.54, "PBEsol": 6.58, "PBEsol on the mesh": 6.33}, "principal_values_in_HSE06_MHz": [26.4, 7.24, 7.1], "axis_of_b_in_HSE06": "-0.39 0.92 -0.02"}, {"nucleus": "²⁹Si", "count": 1, "place_Å": "-0.01 -1.68 -2.70", "from_the_nearest_atom_with_the_most_spin_Å": 1.88, "neighbours": "4 C at 1.84 to 1.97 Å and 1 Sc at 2.60 Å", "spin_on_each_atom": {"HSE06": 0.008, "DD-PBE0": 0.008, "r²SCAN": 0.005, "PBEsol": 0.01, "PBEsol on the mesh": 0.01}, "spin_in_its_sphere_in_HSE06": {"s": -0.002, "p": -0.005, "d": 0.009}, "isotropic_a_MHz": {"HSE06": 21.0, "DD-PBE0": 17.9, "r²SCAN": 18.7, "PBEsol": 11.0, "PBEsol on the mesh": 11.3}, "axial_b_MHz": {"HSE06": -1.24, "DD-PBE0": -1.13, "r²SCAN": -1.03, "PBEsol": -0.91, "PBEsol on the mesh": -0.98}, "principal_values_in_HSE06_MHz": [23.1, 21.4, 18.5], "axis_of_b_in_HSE06": "0.00 -0.47 0.89"}, {"nucleus": "¹³C", "count": 2, "place_Å": "-1.76 1.28 -0.77", "from_the_nearest_atom_with_the_most_spin_Å": 3.69, "neighbours": "3 Si at 1.82 to 1.85 Å and 1 Sc at 2.06 Å", "spin_on_each_atom": {"HSE06": 0.029, "DD-PBE0": 0.036, "r²SCAN": 0.035, "PBEsol": 0.051, "PBEsol on the mesh": 0.049}, "spin_in_its_sphere_in_HSE06": {"p": 0.017}, "isotropic_a_MHz": {"HSE06": 2.3, "DD-PBE0": 2.15, "r²SCAN": 4.07, "PBEsol": 2.31, "PBEsol on the mesh": 3.39}, "core's_part_of_a_in_HSE06_MHz": -3.49, "axial_b_MHz": {"HSE06": 3.26, "DD-PBE0": 3.93, "r²SCAN": 3.86, "PBEsol": 5.14, "PBEsol on the mesh": 4.75}, "principal_values_in_HSE06_MHz": [8.82, -1.23, -0.69], "axis_of_b_in_HSE06": "0.91 -0.39 0.10"}, {"nucleus": "²⁹Si", "count": 2, "caution": "Some of these results are doubtful; see the notes after them.", "place_Å": "3.08 -5.08 -0.02", "from_the_nearest_atom_with_the_most_spin_Å": 4.47, "neighbours": "4 C at 1.86 to 1.89 Å", "spin_on_each_atom": {"HSE06": 0.01, "DD-PBE0": 0.01, "r²SCAN": 0.01, "PBEsol": 0.011, "PBEsol on the mesh": 0.011}, "spin_in_its_sphere_in_HSE06": {"p": 0.006, "d": 0.002}, "isotropic_a_MHz": {"HSE06": -2.66, "DD-PBE0": -1.76, "r²SCAN": -3.54, "PBEsol": -0.99, "PBEsol on the mesh": -4.79}, "axial_b_MHz": {"HSE06": -2.5, "DD-PBE0": -2.55, "r²SCAN": -2.51, "PBEsol": -2.51, "PBEsol on the mesh": -2.4}, "principal_values_in_HSE06_MHz": [-7.66, -0.28, -0.05], "axis_of_b_in_HSE06": "0.81 -0.52 0.29", "notes_on_the_results": {"caution": ["Between the one k-point and the mesh, PBEsol differs by over a third in this shell's largest hyperfine coupling, so every method is rough there."]}}], "agreement_between_methods": {"about": "Each is against HSE06. The overlap is 1 − Σ|s − s′|/Σ(|s| + |s′|) over all atoms, and is 1 where their spins are the same. The counts and the mean are over the shells above that have a principal value of 5 MHz or more in HSE06, and the mean is of the changes' sizes, in the principal value whose axis lies nearest to that of HSE06's largest.", "DD-PBE0": {"overlap_of_the_atoms'_spins": 0.95, "shells_with_the_same_sign_of_a": "8 of 8", "same_strongest_shell": true, "mean_change_in_the_largest_principal_value_percent": 12}, "r²SCAN": {"overlap_of_the_atoms'_spins": 0.96, "shells_with_the_same_sign_of_a": "8 of 8", "same_strongest_shell": true, "mean_change_in_the_largest_principal_value_percent": 14}, "PBEsol": {"overlap_of_the_atoms'_spins": 0.84, "shells_with_the_same_sign_of_a": "7 of 8", "same_strongest_shell": true, "mean_change_in_the_largest_principal_value_percent": 34}}, "host_crystal": {"space_group": "P6_3mc", "primitive_cell_Å": ["3.0779 0.0000 0.0000", "-1.5390 2.6655 0.0000", "0.0000 0.0000 10.0772"], "supercell_matrix": [[0, 4, 0], [2, -1, -1], [-5, -2, 0]], "nearest_image_Å": 12.3}, "run_times": ["a rough start in PBEsol or PBEsol+U, an HSE06 relaxation, and the couplings in HSE06 and then in the three other methods, and in PBEsol on a mesh, in VASP (161 atoms): 6,545 s on 16 vCPUs (AMD EPYC)."]}